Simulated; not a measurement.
{"formula": "CsCu2I3", "space_group": "Cmcm", "property": "relaxed structure and ground state", "method": {"name": "optB86b-vdW", "program": "VASP 6.6.1", "in_general": "The crystal is relaxed with density functional theory in VASP, a plane-wave PAW code, using optB86b-vdW, a nonlocal van der Waals functional, with spin. DFT starts from a learned potential's guess (PET-MAD or PET-OMat) where that lies near the starting structure, and from the starting structure too where the guess goes far. A few collinear magnetic orders are tried wherever a moment survives, and the relaxation keeps the starting symmetry unless such an order lowers it. All this is at 0 K, for perfectly ordered crystals, without zero-point energy, spin–orbit coupling or a Hubbard U. VASP gives the energies, forces and stresses, and our own optimiser moves the atoms and the cell, with the stress corrected for the finite cutoff.", "caveats": ["Spin–orbit coupling, which is left out, may narrow this gap. In our tests on 207 iodides, pooled over methods from PBE and r²SCAN to hybrids and G₀W₀, it took 0.2 eV off the gap in the median, and up to 0.5."]}, "structure": {"cell": {"a": 10.013, "b": 13.084, "c": 6.229}, "sites": [["Cs", "4c", 0, 0.1608, 0.25], ["Cu", "8e", 0.3692, 0, 0], ["I", "4c", 0, 0.631, 0.25], ["I", "8g", 0.2207, 0.8832, 0.25]], "relaxed_in": "optB86b-vdW", "starting_structure": "a measured one from the Crystallography Open Database", "before_relaxation": {"space_group": "Cmcm", "cell": {"a": 10.548, "b": 13.172, "c": 6.097}, "sites": [["Cs", "4c", 0, 0.1722, 0.25], ["Cu", "8e", 0.351, 0, 0], ["I", "4c", 0, 0.6204, 0.25], ["I", "8g", 0.217, 0.881, 0.25]]}}, "values": {"volume_Å3_per_atom": 34.0, "density_g_per_cm3": 5.22, "formation_energy_eV_per_atom": -0.633, "band_gap_eV": 1.85, "least_direct_gap_eV": 1.85, "magnetic_order": "none"}, "measured": ["Measured at an unlisted temperature: a = 10.548 Å, b = 13.172 Å and c = 6.097 Å (Jiang et al., RSC Advances, 2023; COD 7246302). The relaxed volume is 3.7% smaller. In the measured cell, the relaxed fractional coordinates put every atom within 0.20 Å of its measured place. One Cu atom's 3 nearest Cu in the measured crystal lie at a mean of 3.08 Å, and in the relaxed one the same atoms lie at a mean of 2.95 Å. Either the calculation or the measurement may be at fault, since published coordinates are often much less sure than the cell."], "notes_on_the_results": {"notes": ["Relaxed CsCu₂I₃: space group Cmcm, 12 atoms in the primitive cell, 34.00 Å³ per atom, 5.22 g/cm³", "Neighbours: Cs has 10 I at 3.86 to 4.25 Å [2 more I at 5.02 Å]. Cu has 3 Cu (1 at 2.62 and 2 at 3.11 Å) and 4 I (2 at 2.64 and 2 at 2.66 Å) [CuI₄ tetrahedron, angles 104 to 121°]. I1 has 4 Cu at 2.66 Å and 2 Cs at 4.14 Å. I2 has 2 Cu at 2.64 Å (72° apart) and 4 Cs (2 at 3.86, 1 at 4.04 and 1 at 4.25 Å).", "DFT ends in this structure both from the starting structure and from a learned potential's guess.", "Formation energy: −0.633 eV per atom, from bcc Cs (space group Im-3m), fcc Cu (space group Fm-3m) and solid I₂ (space group Cmce).", "Magnetism: no moments survive from a start with parallel spins.", "Band gap (optB86b-vdW): 1.85 eV, direct, at Γ. Spin–orbit coupling, which is left out, may narrow this gap. In our tests on 207 iodides, pooled over methods from PBE and r²SCAN to hybrids and G₀W₀, it took 0.2 eV off the gap in the median, and up to 0.5."]}, "run_times": {"this_calculation": ["VASP, optB86b-vdW single point, 3 runs (12 atoms): from 74 s (16 k-points, spin-polarised, light settings) to 93 s (54 k-points) on 16 vCPUs, summing to 4.1 min.", "The learned potential PET-OMat, finite-difference Hessian to precondition DFT's relaxation, 2 runs (12 atoms): 8 to 9 s each on 4 vCPUs (Intel Xeon).", "VASP, optB86b-vdW relaxation, 2 runs (12 atoms): 4.8 min (16 k-points, 5 steps) and 5.4 min (8 k-points, 8 steps) on 16 vCPUs.", "VASP, optB86b-vdW single point with band energies (12 atoms, 24 k-points, bands at 37 k-points): 2.3 min on 16 vCPUs (AMD EPYC).", "Together these used 4.5 vCPU-hours."]}}